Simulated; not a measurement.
{"formula": "Ba3Mg2Cu2P4", "space_group": "P-3m1", "property": "lattice thermal conductivity", "of": {"temperature_K": 300}, "method": {"name": "the phonons' Boltzmann equation with three-phonon, four-phonon and isotope scattering, and wave-like tunnelling between branches, on forces from r²SCAN", "program": "The DFT code, phono3py 4.13 and FourPhonon 1.3, with our own scripts for the force constants", "known_error": "In our test of r²SCAN near 300 K on 44 crystals that are bonded in three dimensions, it lay typically 13% above single crystals' measured values and 50% above polycrystals', and one in ten was off by a factor of 2."}, "notes": ["The crystal is taken as perfectly ordered, and any mixing of its elements on one kind of site, as in a solid solution, would usually lower the conductivity, and greatly if their masses differ widely.", "The conductivity is a mean over directions, for the perfect lattice as it is at 0 K, whether or not that survives to this temperature.", "The force constants were fitted to the forces in 92 randomly displaced supercells, without the long-range forces of Born charges, for which the crystal's gap in r²SCAN is too narrow.", "The strongest bonds set the cubic forces' share, which says little of a loosely held atom.", "The carriers' medians are weighted by the heat that each mode carries, and that of the free path needn't be the product of the other two. These medians follow whichever modes still carry the heat, so more scattering can raise them.", "Branches are counted from the lowest at each wavevector.", "The phonons' mesh has 675 wavevectors, and a listed mode's share of the heat is that of all its equivalent wavevectors together. The modes nearest Γ also stand for the longer waves that the mesh misses, so their shares, and those of the lowest frequencies, depend on the mesh.", "Tunnelling between branches is in the conductivity, and is left out of the shares of the heat and of the medians.", "An element's sites are numbered in the order in which the structure lists them.", "Wavevectors q are in the reciprocal axes of the conventional cell."], "caution": "The crystal's structure or ground state is in some doubt; see the notes after the results.", "structure": {"cell": {"a": 4.276, "c": 16.753}, "sites": [["Ba", "1a", 0, 0, 0], ["Ba", "2c", 0, 0, 0.2706], ["Mg", "2d", "1/3", "2/3", 0.4442], ["Cu", "2d", "1/3", "2/3", 0.8645], ["P", "2d", "1/3", "2/3", 0.1353], ["P", "2d", "1/3", "2/3", 0.6018]], "relaxed_in": "r²SCAN", "starting_structure": "a calculated one, made by putting other elements into a structure from the Materials Project or the Crystallography Open Database and relaxing it with the learned potential PET-OMat"}, "values": {"conductivity_W_per_m_K": 2.6, "conductivity_by_axis_W_per_m_K": {"a": 2.8, "b": 2.8, "c": 2.2}, "isotopically_pure_conductivity_W_per_m_K": 2.7, "conductivity_in_100_nm_grains_W_per_m_K": 2.0, "conductivity_by_axis_within_one_100_nm_grain_W_per_m_K": {"a": 2.3, "b": 2.3, "c": 1.4}, "frequency_below_which_heat_is_carried_in_100_nm_grains_cm-1": {"50%": 76, "90%": 211}, "percent_of_heat_by_the_lowest_three_branches_in_100_nm_grains": 32, "lattice_thermal_diffusivity_mm2_per_s": 1.6, "isochoric_heat_capacity_MJ_per_m3_K": 1.6, "heat_carriers": {"median_free_path_nm": 16, "median_speed_km_per_s": 2.4, "median_lifetime_ps": 7.6, "percent_of_heat_capacity_that_carries_half_the_heat": 1.8}, "frequency_below_which_heat_is_carried_cm-1": {"50%": 64, "90%": 202}, "percent_of_heat_by_frequency_cm-1": {"0 to 25": 10, "25 to 50": 31, "50 to 75": 19, "75 to 100": 11, "100 to 125": 4, "125 to 150": 4, "150 to 175": 4, "175 to 200": 6, "200 to 225": 6, "225 to 250": 1, "over 250": 4}, "percent_of_heat_by_branch": {"1": 11, "2": 17, "3": 13, "4": 4, "5": 9, "6": 3, "7 to 33": 42}, "modes_that_carry_the_most_heat": [{"branch": 3, "at": "q = (0, 0, 1/3)", "equivalent_wavevectors": 2, "frequency_cm-1": 31, "speed_km_per_s": 4.7, "lifetime_ps": 56, "percent_of_heat": 5.3}, {"branch": 2, "at": "q = (1/15, 0, 0)", "equivalent_wavevectors": 6, "frequency_cm-1": 18, "speed_km_per_s": 3.0, "lifetime_ps": 59, "percent_of_heat": 4.8}, {"branch": 3, "at": "q = (1/15, 0, 0)", "equivalent_wavevectors": 6, "frequency_cm-1": 29, "speed_km_per_s": 4.6, "lifetime_ps": 15, "percent_of_heat": 2.9}, {"branch": 5, "at": "q = (1/15, 0, 1/3)", "equivalent_wavevectors": 6, "frequency_cm-1": 44, "speed_km_per_s": 4.3, "lifetime_ps": 16, "percent_of_heat": 2.7}, {"branch": 1, "at": "q = (1/15, 0, 0)", "equivalent_wavevectors": 6, "frequency_cm-1": 17, "speed_km_per_s": 2.7, "lifetime_ps": 37, "percent_of_heat": 2.5}, {"branch": 5, "at": "q = (0, 1/15, 1/3)", "equivalent_wavevectors": 6, "frequency_cm-1": 43, "speed_km_per_s": 3.2, "lifetime_ps": 19, "percent_of_heat": 1.8}, {"branch": 2, "at": "q = (1/15, 0, 1/3)", "equivalent_wavevectors": 6, "frequency_cm-1": 25, "speed_km_per_s": 2.7, "lifetime_ps": 26, "percent_of_heat": 1.7}, {"branch": 8, "at": "q = (1/15, 1/15, 1/3)", "equivalent_wavevectors": 12, "frequency_cm-1": 76, "speed_km_per_s": 3.5, "lifetime_ps": 11, "percent_of_heat": 1.6}], "heat_capacity_weighted_anharmonic_linewidth_percent_of_frequency": 2.5, "cubic_forces_at_classical_thermal_displacements_percent_of_harmonic": 20, "four_phonon_percent_of_heat_carrying_phonons_scattering": 8, "tunnelling_percent_of_conductivity": 5}, "ground_state": {"method": "r²SCAN", "program": "dft", "energy_above_hull_meV_per_atom": 8, "magnetic_order": "none"}, "notes_on_the_results": {"notes": ["The conductivity would be 9% higher without four-phonon scattering, and unchanged in the relaxation-time approximation.", "Our own correction for the longest sound waves, which phono3py's mesh samples poorly, gives 11% of the conductivity.", "The grains' walls are taken to scatter every phonon. The conductivity in grains includes 0.13 W/(m K) of tunnelling, which was calculated again with the walls' scattering added to the modes' widths. The values by axis within one grain include tunnelling.", "Tunnelling isn't calculated again for the mean values without four-phonon scattering and with one isotope of each element, but is held at 0.13 W/(m K).", "By the fitted force constants, the lowest optical mode at Γ is 52 cm⁻¹, moving the atoms mostly perpendicular to c, with 72% of its kinetic energy on Ba (72% on Ba2) and 19% on Cu; and the lowest mode of the waves that double the cell, at A, is 29 cm⁻¹, moving the atoms mostly perpendicular to c, with 60% of its kinetic energy on Ba (60% on Ba2), 19% on P (15% on P2) and 12% on Mg. Under 40 cm⁻¹ the fit can be off by tens of cm⁻¹, and can hide a weak instability. A mode can be low because its atoms are heavy, so these shares needn't show which atom is held most loosely.", "A separate calculation of its harmonic spectrum, by frozen waves, found no imaginary mode at its own wavevectors.", "The remaining notes are on the crystal's structure and ground state.", "In r²SCAN, a gap as narrow as this crystal's is often half the real one, or less."]}, "run_times": {"this_property": ["Drawing of randomly displaced supercells: 1 s on 4 vCPUs (Intel Xeon).", "r²SCAN single point, 96 runs: from 20 s (44 atoms, 18 k-points) to 71 s (55 atoms, 24 k-points) on 16 vCPUs, summing to 52 min.", "phono3py and FourPhonon, phonon Boltzmann transport with three-phonon scattering and randomly sampled four-phonon processes, after a fit of force constants to given forces (11 atoms, 675 three-phonon q-points): 3.0 min on 16 vCPUs (AMD EPYC).", "Together these used 15 vCPU-hours."]}}